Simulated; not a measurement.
{"formula": "MgPtZn2", "space_group": "Fm-3m", "property": "relaxed structure and formation energy", "method": {"name": "r²SCAN", "program": "our DFT code", "known_error": "On alloys and other crystals with few anions or none in our tests, it missed measured formation enthalpies by 0.05 eV per atom and volumes by 1.5% on average. Its competing phases and elements may have used any of our builds. Put on one zero, their energies agreed within 0.13 meV per atom in nine of ten, but about one magnetic run in fifty ended in another state."}, "notes": ["A learned potential took the relaxation's first steps, and DFT finished it. No distortion of lower symmetry was looked for, except any that an order of spins or orbitals brings, so the crystal may be unstable against one.", "The values with spin–orbit coupling rest on a further run, with no atom moved. All the others leave it out. In our tests on six compounds, our DFT code and VASP differed by 0.01 eV per atom on average in the coupling's effect on the formation energy.", "The hull is built from a list of measured and predicted phases of these elements, in the same method. Most of those were relaxed by a learned potential and then loosely by DFT, which in a few left the potential's cell as it was.", "In our tests the cohesive energies of 22 transition metals missed by 0.4 eV per atom on average, and a compound carries its elements' errors in proportion.", "The states at the Fermi level are averaged over about 0.1 eV.", "The formation energy is relative to hcp Mg, fcc Pt and hcp Zn.", "The relaxed crystal is itself among the listed phases, one from the Materials Project."], "values": {"formation_energy_eV_per_atom": -0.491, "energy_above_hull_meV_per_atom": 57, "cohesive_energy_eV_per_atom": 3.07, "band_gap_eV": 0.0, "states_at_fermi_level_per_eV_per_atom": 0.27, "unenhanced_sommerfeld_coefficient_mJ_per_K2_per_mol_of_atoms": 0.63, "density_g_per_cm3": 9.83, "volume_Å3_per_atom": 14.79, "magnetic_order": "none", "formation_energy_with_spin_orbit_eV_per_atom": -0.478, "band_gap_with_spin_orbit_eV": 0.0, "states_at_fermi_level_with_spin_orbit_per_eV_per_atom": 0.27, "dimensions_of_bonding": 3, "is_polar": false, "nearest_neighbours_Å": {"Mg–Zn": 2.68, "Pt–Zn": 2.68}, "neighbours": {"Mg": "8 Zn at 2.68 Å and 6 Pt at 3.09 Å", "Pt": "8 Zn at 2.68 Å and 6 Mg at 3.09 Å", "Zn": "4 Pt at 2.68 Å, 4 Mg at 2.68 Å and 6 Zn at 3.09 Å"}, "lowest_mixture_of_other_formulas": [{"formula": "Mg2PtZn3", "space_group": "R-3m", "share_of_atoms": 0.375, "formation_energy_eV_per_atom": -0.485, "structure_is_from": "Alexandria"}, {"formula": "MgPtZn", "space_group": "Imma", "share_of_atoms": 0.375, "formation_energy_eV_per_atom": -0.683, "structure_is_by_analogy": true}, {"formula": "PtZn3", "space_group": "I4/mmm", "share_of_atoms": 0.25, "formation_energy_eV_per_atom": -0.441, "structure_is_from": "the Materials Project"}], "energy_above_that_mixture_meV_per_atom": 57}, "structure": {"cell": {"a": 6.185}, "sites": [["Mg", "4a", 0, 0, 0], ["Pt", "4b", 0.5, 0.5, 0.5], ["Zn", "8c", 0.25, 0.25, 0.25]], "relaxed_in": "r²SCAN", "before_relaxation": {"source": "a calculated one from the Materials Project", "space_group": "Fm-3m", "cell": {"a": 6.26}, "sites": [["Mg", "4a", 0, 0, 0], ["Pt", "4b", 0.5, 0.5, 0.5], ["Zn", "8c", 0.25, 0.25, 0.25]]}}, "notes_on_the_results": {"notes": ["Another structure of this formula, one from OQMD in space group I4/mmm, lies 53 meV per atom below the crystal. That structure has a formation energy of −0.544 eV per atom and 14.7 Å³ per atom, and is listed with 4 atoms in its primitive cell. On its own mesh of k-points, that structure's gap is zero in r²SCAN.", "No lower state came from starting with parallel spins."]}, "run_times": {"relaxation_and_ground_state": ["The learned potential PET-MAD, first guess at the structure, which DFT may not use (4 atoms): 9 s on 4 vCPUs (Intel Xeon).", "Our DFT code, r²SCAN single point, 4 runs (4 atoms): from 3 s (6×6×6 k-mesh, spin-polarised) to 4 s (8×8×8 k-mesh, spin-polarised, light settings) on 4 vCPUs (AMD EPYC), summing to 14 s.", "Our DFT code, r²SCAN relaxation, 2 runs (4 atoms, 4 steps): 3 s (9×9×9 k-mesh) and 9 s (15×15×15 k-mesh) on 4 vCPUs (AMD EPYC).", "Our DFT code, r²SCAN single point with band energies (4 atoms, 9×9×9 k-mesh, bands at 132 k-points): 4 s on 4 vCPUs (AMD EPYC).", "Our DFT code, r²SCAN single point with density of states (4 atoms, 13×13×13 k-mesh): 6 s on 4 vCPUs (AMD EPYC).", "Our DFT code, r²SCAN+SOC single point with density of states (4 atoms, 13×13×13 k-mesh): 6 s on 16 vCPUs (AMD EPYC).", "Together these used 4.6 vCPU-minutes."]}}